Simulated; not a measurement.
{"formula": "Rb3HBrCl", "space_group": "P2_1/m", "property": "relaxed structure and formation energy", "method": {"name": "r²SCAN+rVV10", "program": "dft"}, "notes": ["A learned potential took the relaxation's first steps, and DFT finished it. No distortion of lower symmetry was looked for, except any that an order of spins or orbitals brings, so the crystal may be unstable against one.", "The hull is built from a list of measured and predicted phases of these elements, in the same method. Most of those were relaxed by a learned potential and then loosely by DFT, which in a few left the potential's cell as it was.", "A label such as Rb1 counts that element's sites, in the structure's order.", "The formation energy is relative to bcc Rb, H₂ molecules, solid Br₂ and Cl₂ molecules.", "Our list of phases has no other structure of this formula, so none was compared.", "The gap in r²SCAN+rVV10 is typically 20 to 30% too narrow, by our tests."], "structure": {"cell": {"a": 7.871, "b": 4.536, "c": 11.692, "beta": 101.97}, "sites": [["Rb", "2e", 0.0436, 0.25, 0.1717], ["Rb", "2e", 0.223, 0.25, 0.5161], ["Rb", "2e", 0.5622, 0.25, 0.1746], ["H", "2e", 0.8699, 0.25, 0.3609], ["Br", "2e", 0.6508, 0.25, 0.683], ["Cl", "2e", 0.2366, 0.25, 0.9496]], "relaxed_in": "r²SCAN+rVV10", "before_relaxation": {"source": "a calculated one from the Alexandria database", "space_group": "P2_1/m", "cell": {"a": 8.044, "b": 4.653, "c": 11.894, "beta": 101.65}, "sites": [["Rb", "2e", 0.0413, 0.25, 0.1717], ["Rb", "2e", 0.2216, 0.25, 0.519], ["Rb", "2e", 0.5607, 0.25, 0.1741], ["H", "2e", 0.8686, 0.25, 0.3609], ["Br", "2e", 0.6525, 0.25, 0.6843], ["Cl", "2e", 0.2366, 0.25, 0.9487]]}}, "values": {"formation_energy_eV_per_atom": -1.492, "energy_above_hull_meV_per_atom": 23, "cohesive_energy_eV_per_atom": 2.76, "band_gap_eV": 3.69, "gap_is_direct": false, "least_direct_gap_eV": 3.82, "density_g_per_cm3": 3.03, "volume_Å3_per_atom": 34.03, "magnetic_order": "none", "dimensions_of_bonding": 3, "is_polar": false, "nearest_neighbours_Å": {"Rb–H": 2.83, "Rb–Cl": 3.27, "Rb–Br": 3.45}, "neighbours": {"Rb1": "1 H at 2.83 Å, 3 Cl at 3.27 Å and 2 Br at 3.48 Å [RbHCl₃Br₂ octahedron, angles 81 to 95°]", "Rb2": "3 H (2 at 2.86 and 1 at 2.99 Å) and 3 Br (1 at 3.52 and 2 at 3.54 Å) [RbH₃Br₃ octahedron, angles 80 to 105°]", "Rb3": "1 H at 2.90 Å, 3 Cl at 3.27 Å and 2 Br at 3.45 Å [RbHCl₃Br₂ octahedron, angles 82 to 95°]", "H": "5 Rb at 2.83 to 2.99 Å", "Br": "7 Rb at 3.45 to 3.54 Å", "Cl": "6 Rb at 3.27 Å"}, "shortest_distances_of_other_pairs_Å": {"Rb–Rb": 3.8}, "lowest_mixture_of_other_formulas": [{"formula": "RbBr", "space_group": "Pm-3m", "share_of_atoms": 0.333, "formation_energy_eV_per_atom": -1.985, "structure_is_from": "the Materials Project"}, {"formula": "RbCl", "space_group": "Pm-3m", "share_of_atoms": 0.333, "formation_energy_eV_per_atom": -2.282, "structure_is_from": "the Materials Project"}, {"formula": "RbH", "space_group": "Fm-3m", "share_of_atoms": 0.333, "formation_energy_eV_per_atom": -0.279, "structure_is_from": "the Materials Project"}], "energy_above_that_mixture_meV_per_atom": 23}, "notes_on_the_results": {"notes": ["The RbBr in the mixture lies 3 meV per atom below its usual form, which is in space group Fm-3m (COD 9009737).", "The RbCl in the mixture lies 5 meV per atom below its usual form, which is in space group Fm-3m (COD 9009736).", "No moments survive from a start with parallel spins.", "The band gap is indirect, from a point near k = (0.08, 0.39, −0.11) to a point near k = (0.17, 0, −0.24). The least direct gap lies at a point near k = (0.14, 0, −0.17). Here k is in the reciprocal axes of the conventional cell."], "on_the_method": {"known_error": "On compounds with a large volume per atom in our tests, it missed measured formation enthalpies by 0.06 eV per atom and volumes by 1.7% on average. Its competing phases and elements may have used any of our builds. Put on one zero, their energies agreed within 0.13 meV per atom in nine of ten, but about one magnetic run in fifty ended in another state."}}, "run_times": {"relaxation_and_ground_state": ["The learned potential PET-MAD, first guess at the structure, which DFT may not use (12 atoms): 17 s on 4 vCPUs (AMD EPYC).", "r²SCAN+rVV10 single point (12 atoms, 24 k-points, spin-polarised): 19 s on 4 vCPUs (Intel Xeon).", "r²SCAN+rVV10 single point (12 atoms, 96 k-points): 13 s on 16 vCPUs (Intel Xeon).", "r²SCAN+rVV10 relaxation (12 atoms, 24 k-points, 6 steps): 9 s on 16 vCPUs (Intel Xeon).", "r²SCAN+rVV10 single point with band energies, 3 runs (12 atoms, 24 k-points): from 5 s (bands at 30 k-points) to 15 s (bands at 70 k-points) on 16 vCPUs, summing to 28 s.", "Together these used 16 vCPU-minutes."]}}